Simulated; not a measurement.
{"formula": "ScTiPd6", "space_group": "P4/mmm", "property": "relaxed structure and formation energy", "method": {"name": "r²SCAN", "program": "dft", "known_error": "On alloys and other crystals with few anions or none in our tests, it missed measured formation enthalpies by 0.05 eV per atom and volumes by 1.5% on average. Its competing phases and elements may have used any of our builds. Put on one zero, their energies agreed within 0.13 meV per atom in nine of ten, but about one magnetic run in fifty ended in another state."}, "notes": ["A learned potential took the relaxation's first steps, and DFT finished it. No distortion of lower symmetry was looked for, except any that an order of spins or orbitals brings, so the crystal may be unstable against one.", "The hull is built from a list of measured and predicted phases of these elements, in the same method. Most of those were relaxed by a learned potential and then loosely by DFT, which in a few left the potential's cell as it was.", "In our tests the cohesive energies of 22 transition metals missed by 0.4 eV per atom on average, and a compound carries its elements' errors in proportion.", "The states at the Fermi level are averaged over about 0.1 eV.", "A label such as Pd1 counts that element's sites, in the structure's order.", "The formation energy is relative to hcp Sc (ferromagnetic in r²SCAN, unlike the real metal; the moments lower that metal by about 40 meV per Sc atom), ω-Ti (lower in r²SCAN than its usual form) and fcc Pd (ferromagnetic in r²SCAN, unlike the real metal; the moments lower that metal by about 10 meV per Pd atom).", "Our list of phases has no other structure of this formula, so none was compared."], "values": {"formation_energy_eV_per_atom": -0.777, "energy_above_hull_meV_per_atom": 0, "cohesive_energy_eV_per_atom": 4.94, "band_gap_eV": 0.0, "states_at_fermi_level_per_eV_per_atom": 0.37, "unenhanced_sommerfeld_coefficient_mJ_per_K2_per_mol_of_atoms": 0.86, "density_g_per_cm3": 9.98, "volume_Å3_per_atom": 15.2, "magnetic_order": "none", "dimensions_of_bonding": 3, "is_polar": false, "nearest_neighbours_Å": {"Pd–Pd": 2.74, "Ti–Pd": 2.74, "Sc–Pd": 2.78}, "neighbours": {"Sc": "12 Pd (4 at 2.78 and 8 at 2.83 Å) [cuboctahedron]", "Ti": "12 Pd (8 at 2.74 and 4 at 2.78 Å) [cuboctahedron]", "Pd1": "4 Sc at 2.78 Å and 8 Pd at 2.83 Å [cuboctahedron]", "Pd2": "8 Pd at 2.74 Å and 4 Ti at 2.78 Å [cuboctahedron]", "Pd3": "2 Ti at 2.74 Å, 8 Pd (2 at 2.74, 4 at 2.78 and 2 at 2.83 Å) and 2 Sc at 2.83 Å [cuboctahedron]"}, "shortest_distances_of_other_pairs_Å": {"Sc–Sc": 3.93, "Ti–Ti": 3.93, "Sc–Ti": 3.93}, "lowest_mixture_of_other_formulas": [{"formula": "Sc2TiPd9", "space_group": "P4/mmm", "share_of_atoms": 0.5, "formation_energy_eV_per_atom": -0.806, "structure_is_from": "Alexandria"}, {"formula": "ScTi2Pd9", "space_group": "P4/mmm", "share_of_atoms": 0.5, "formation_energy_eV_per_atom": -0.743, "structure_is_from": "Alexandria"}], "energy_above_that_mixture_meV_per_atom": -2}, "structure": {"cell": {"a": 3.932, "c": 7.868}, "sites": [["Sc", "1a", 0, 0, 0], ["Ti", "1b", 0, 0, 0.5], ["Pd", "1c", 0.5, 0.5, 0], ["Pd", "1d", 0.5, 0.5, 0.5], ["Pd", "4i", 0, 0.5, 0.2582]], "relaxed_in": "r²SCAN", "before_relaxation": {"source": "a calculated one from the Alexandria database", "space_group": "P4/mmm", "cell": {"a": 3.964, "c": 7.932}, "sites": [["Sc", "1a", 0, 0, 0], ["Ti", "1b", 0, 0, 0.5], ["Pd", "1c", 0.5, 0.5, 0], ["Pd", "1d", 0.5, 0.5, 0.5], ["Pd", "4i", 0, 0.5, 0.258]]}}, "notes_on_the_results": {"notes": ["The relaxed crystal is itself among the listed phases, one from Alexandria.", "No lower state came from starting with parallel or opposed spins."]}, "run_times": {"relaxation_and_ground_state": ["The learned potential PET-MAD, first guess at the structure, which DFT may not use (8 atoms): 9 s on 4 vCPUs (Intel Xeon).", "r²SCAN single point, 11 runs: from 9 s (8 atoms, 64 k-points, spin-polarised) to 37 s (16 atoms, 196 k-points, spin-polarised, light settings) on 4 vCPUs (Intel Xeon), summing to 3.5 min.", "r²SCAN single point (16 atoms, 150 k-points, spin-polarised, light settings): 9 s on 16 vCPUs (Intel Xeon).", "r²SCAN relaxation (8 atoms, 294 k-points, 5 steps): 20 s on 4 vCPUs (Intel Xeon).", "r²SCAN single point with band energies (8 atoms, 384 k-points, bands at 186 k-points): 22 s on 4 vCPUs (Intel Xeon).", "Together these used 20 vCPU-minutes."]}}